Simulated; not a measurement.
{"formula": "LaCu2SiP", "space_group": "I4mm", "property": "plasma frequency and Fermi velocity", "method": {"name": "r²SCAN", "program": "The DFT code and BoltzTraP2 26.3.1", "known_error": "In our tests on 28 metals, its plasma frequencies missed the measured ones by 13% in the median and were mostly too high, most of all in the magnets Fe and FeSn, at 1.7 and 2.6 times the measured."}, "notes": ["BoltzTraP2 interpolated the bands from 556 irreducible k-points. The sums over the Fermi surface are at 300 K, without spin–orbit coupling. The plasma frequency is Drude's, unscreened. All electrons are taken to have one mean free path λ, which isn't calculated. Correlations that make electrons heavier are left out."], "structure": {"cell": {"a": 4.158, "c": 9.684}, "sites": [["La", "2a", 0, 0, 0], ["Cu", "4b", 0, 0.5, 0.2502], ["Si", "2a", 0, 0, 0.3696], ["P", "2a", 0, 0, 0.6116]], "relaxed_in": "r²SCAN", "starting_structure": "a calculated one from the Open Quantum Materials Database"}, "values": {"plasma_frequency_eV": 3.44, "rms_fermi_velocity_1e5_m_per_s": 6.01, "resistivity_times_mean_free_path_1e-16_ohm_m2": 26.4, "lowest_plasma_frequency_eV": 2.83, "highest_plasma_frequency_eV": 3.71, "resistivity_times_mean_free_path_along_best_axis_1e-16_ohm_m2": 23.3, "resistivity_times_mean_free_path_along_worst_axis_1e-16_ohm_m2": 36.0}, "ground_state": {"method": "r²SCAN", "program": "dft", "energy_above_hull_meV_per_atom": 62, "magnetic_order": "none"}, "notes_on_the_results": {"notes": ["The plasma frequency is 3.71 eV in the ab plane and 2.83 along c, with a root mean square of 3.44. On their own k-mesh, these sums have 0.21 states per eV and atom at the Fermi level.", "The resistivity times λ is 23.3 × 10⁻¹⁶ Ω m² in the ab plane and 36.0 along c, with a harmonic mean of 26.4."]}, "run_times": {"this_property": ["r²SCAN single point with band energies, 4 runs (5 atoms, 512 k-points): from 13 s (bands at 89 k-points) to 25 s (bands at 320 k-points) on 4 vCPUs (AMD EPYC), summing to 83 s.", "r²SCAN single point with band energies (5 atoms, 512 k-points, bands at 556 k-points): 9 s on 16 vCPUs (AMD EPYC).", "BoltzTraP2, band interpolation and Boltzmann transport, 3 runs (5 atoms, 2 bands): from 5 s (89 irreducible k-points) to 8 s (556 irreducible k-points) on 4 vCPUs (AMD EPYC), summing to 18 s.", "Together these used 9.1 vCPU-minutes."]}}